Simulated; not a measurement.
{"formula": "Ti6Ir7Al16", "space_group": "Fm-3m", "property": "Raman spectrum", "method": {"name": "harmonic modes at Γ, from force constants by perturbation theory in r²SCAN", "program": "The DFT code, with our own scripts for the modes and their symmetries", "known_error": "In our tests on 8 metals, half of 23 measured Raman lines were met within 2.1%, but three were 13 to 15% off; none of those crystals had an imaginary mode at Γ."}, "notes": ["The lines' areas aren't calculated.", "A negative frequency is an imaginary one.", "The k-points can move a metal's low modes far: in our tests a denser mesh raised one by half in one metal, and made a large imaginary one real in another.", "The values leave out spin–orbit coupling."], "caution": "Some of these results are doubtful; see the notes after them.", "structure": {"cell": {"a": 12.08}, "sites": [["Ti", "24e", 0.3226, 0, 0], ["Ir", "4a", 0, 0, 0], ["Ir", "24d", 0, 0.25, 0.25], ["Al", "32f", 0.1203, 0.1203, 0.1203], ["Al", "32f", 0.3417, 0.3417, 0.3417]], "relaxed_in": "r²SCAN", "starting_structure": "a calculated one from the Materials Project"}, "values": {"lines_allowed_by_symmetry": 11, "strongest_line_cm-1": null, "strongest_line_percent_of_area": null, "strongest_line_efficiency_1e-9_per_cm_per_sr": null, "total_efficiency_1e-9_per_cm_per_sr": null, "lines": [{"frequency_cm-1": -84, "symmetry": "Eg", "kinetic_energy_and_motion": "Ti 100%"}, {"frequency_cm-1": 160, "symmetry": "A1g", "kinetic_energy_and_motion": "Ti 97%"}, {"frequency_cm-1": 164, "symmetry": "T2g", "kinetic_energy_and_motion": "Ti 61%, Al 39%"}, {"frequency_cm-1": 261, "symmetry": "T2g", "kinetic_energy_and_motion": "Al 85%"}, {"frequency_cm-1": 268, "symmetry": "A1g", "kinetic_energy_and_motion": "Al 97%"}, {"frequency_cm-1": 277, "symmetry": "Eg", "kinetic_energy_and_motion": "Al 100%"}, {"frequency_cm-1": 304, "symmetry": "T2g", "kinetic_energy_and_motion": "Al 92%"}, {"frequency_cm-1": 322, "symmetry": "T2g", "kinetic_energy_and_motion": "Al 85%"}, {"frequency_cm-1": 387, "symmetry": "A1g", "kinetic_energy_and_motion": "Al 100%"}, {"frequency_cm-1": 407, "symmetry": "Eg", "kinetic_energy_and_motion": "Al 100%"}, {"frequency_cm-1": 412, "symmetry": "T2g", "kinetic_energy_and_motion": "Al 98%"}], "optical_modes_by_where_symmetry_allows_them": {"Raman": "3A1g + 3Eg + 5T2g", "infrared": "9T1u", "neither Raman nor infrared": "3A2u + 3Eu + 3T1g + 5T2u"}}, "ground_state": {"method": "r²SCAN", "program": "dft", "energy_above_hull_meV_per_atom": 33, "magnetic_order": "none"}, "notes_on_the_results": {"notes": ["In frozen waves, with the same functional and other k-points, the mode nearest to the one at 84i cm⁻¹ lies at 71i, so that frequency is doubtful.", "In r²SCAN the crystal has no gap, so any laser would be in resonance.", "An imaginary frequency means that in r²SCAN the crystal would distort along that vibration. Moving the atoms along the vibration at 84i cm⁻¹ would lower the space group to I4/mmm, or further, depending on how its components are combined.", "Its harmonic spectrum, by frozen waves, has a mode of 90i cm⁻¹ at X, so the crystal may distort at 0 K, and all of this is for the undistorted structure."]}, "run_times": {"this_property": ["r²SCAN DFPT Γ-point phonons with their ground state (29 atoms, 6×6×6 k-mesh): 45 min on 16 vCPUs (AMD EPYC)."]}}